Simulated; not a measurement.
{"formula": "ThCo2Sn2", "space_group": "P4/nmm", "property": "plasma frequency and Fermi velocity", "method": {"name": "r²SCAN", "program": "The DFT code and BoltzTraP2 26.3.1", "known_error": "In our tests on 28 metals, its plasma frequencies missed the measured ones by 13% in the median and were mostly too high, most of all in the magnets Fe and FeSn, at 1.7 and 2.6 times the measured."}, "notes": ["BoltzTraP2 interpolated the bands from 1088 irreducible k-points. The sums over the Fermi surface are at 300 K, without spin–orbit coupling, averaged over magnetic domains. The plasma frequency is Drude's, unscreened. All electrons are taken to have one mean free path λ, which isn't calculated. Correlations that make electrons heavier are left out.", "These are the figures of the magnetic order that is given, and can change much with that order.", "The remaining notes are on the crystal's structure and ground state.", "r²SCAN puts the magnetic metals Cr, Fe and Co too low in energy beside many of their compounds, so one that has been made can seem unstable, most of all where that element is among its competing phases.", "r²SCAN can give a metal moments that are too large, or that the real one lacks, and can choose the wrong order."], "caution": "The crystal's structure or ground state is in some doubt; see the notes after the results.", "structure": {"origin_choice": 2, "cell": {"a": 4.42, "c": 10.199}, "sites": [["Th", "2c", 0.25, 0.25, 0.237], ["Co", "2a", 0.75, 0.25, 0], ["Co", "2c", 0.25, 0.25, 0.6311], ["Sn", "2b", 0.75, 0.25, 0.5], ["Sn", "2c", 0.25, 0.25, 0.8744]], "relaxed_in": "r²SCAN", "starting_structure": "a calculated one from the Materials Project"}, "values": {"plasma_frequency_eV": 2.01, "rms_fermi_velocity_1e5_m_per_s": 2.37, "resistivity_times_mean_free_path_1e-16_ohm_m2": 31.7, "lowest_plasma_frequency_eV": 1.82, "highest_plasma_frequency_eV": 2.11, "resistivity_times_mean_free_path_along_best_axis_1e-16_ohm_m2": 30.5, "resistivity_times_mean_free_path_along_worst_axis_1e-16_ohm_m2": 34.5}, "ground_state": {"method": "r²SCAN", "program": "dft", "energy_above_hull_meV_per_atom": 89, "magnetic_order": "antiferromagnetic"}, "notes_on_the_results": {"notes": ["The plasma frequency is 2.11 eV in the ab plane and 1.82 along c, with a root mean square of 2.01. On their own k-mesh, these sums have 0.55 states per eV and atom at the Fermi level.", "The resistivity times λ is 30.5 × 10⁻¹⁶ Ω m² in the ab plane and 34.5 along c, with a harmonic mean of 31.7.", "The remaining notes are on the crystal's structure and ground state.", "Learned potentials relaxed some other structures of this formula and put them higher, and DFT didn't calculate them, so one may still be lower.", "In its magnetic order, a distortion strains the crystal by up to 0.6% and shifts atoms by up to 0.05 Å, which is averaged out in the structure that is given."]}, "run_times": {"this_property": ["r²SCAN single point with band energies, 10 runs (20 atoms, 216 k-points, spin-polarised): from 81 s (bands at 64 k-points) to 5.4 min (bands at 362 k-points) on 16 vCPUs (AMD EPYC), summing to 25 min.", "BoltzTraP2, band interpolation and Boltzmann transport, 4 runs (20 atoms, 22 bands): from 4 s (64 irreducible k-points) to 8 s (1,088 irreducible k-points) on 4 vCPUs (Intel Xeon), summing to 21 s.", "Together these used 6.7 vCPU-hours."]}}